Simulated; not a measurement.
{"formula": "Na4Tb3BiS8", "space_group": "R-3m", "property": "effective masses", "method": {"name": "r²SCAN without spin–orbit coupling or phonons, as the bare bands' conductivity masses, averaged over each edge's carriers at 300 K", "program": "Our DFT code and BoltzTraP2 26.3.1", "known_error": "We have no test with 4f electrons in the core, and in our tests against HSE06 with spin–orbit coupling, r²SCAN's mean masses were 8% off for the electrons of 12 semiconductors and 13% off for the holes of nine, which were mostly too light."}, "notes": ["A carrier's mass is the harmonic mean over directions.", "The distance to the next band is the least at one k-point, among the states within 0.1 eV of the edge.", "Spin–orbit coupling on its heavy atoms can change the masses markedly.", "Real 4f levels, which are left out, can lie within the gap, and then take the place of a band edge.", "The calculated cell is nearly 4 copies of a smaller one. That folds the bands, so the next band can be the same one, brought from another wavevector.", "The remaining notes are on the crystal's structure and ground state.", "Tb is calculated as trivalent, with its 4f electrons held in the core, so their moment and levels are left out. Its PAW file is pslibrary's, regenerated with an added f projector that was set by agreement with VASP.", "The gap in r²SCAN is usually too narrow, but the 4f levels that are left out, above all Pr's and Tb's, can really lie inside a wide gap, and make the real one narrower still.", "With spin–orbit coupling a gap in r²SCAN is usually too narrow, so it needn't be nearer the real one than the gap without.", "The ground state's values with spin–orbit coupling are our DFT code's without it, plus the changes that VASP finds in r²SCAN, since our DFT code can't add it with our PAW files that hold 4f electrons in the core."], "caution": "The crystal's structure or ground state is in some doubt; see the notes after the results.", "values": {"electron_mass_mₑ": 0.7, "electron_masses_by_direction_mₑ": {"in the ab plane": 0.64, "along c": 0.87}, "electron_density_of_states_mass_mₑ": 1.1, "effective_density_of_conduction_states_at_300_K_per_cm3": 3e+19, "distance_to_the_next_conduction_band_eV": 0.0, "hole_mass_mₑ": 1.3, "hole_masses_by_direction_mₑ": {"in the ab plane": 0.94, "along c": 3.9}, "hole_density_of_states_mass_mₑ": 5.4, "effective_density_of_valence_states_at_300_K_per_cm3": 3.1e+20, "distance_to_the_next_valence_band_eV": 0.43}, "structure": {"cell": {"a": 8.02, "c": 19.912}, "sites": [["Na", "3a", 0, 0, 0], ["Na", "9e", 0.5, 0, 0], ["Tb", "9d", 0.5, 0, 0.5], ["Bi", "3b", 0, 0, 0.5], ["S", "6c", 0, 0, 0.2427], ["S", "18h", 0.164, 0.836, 0.0894]], "relaxed_in": "r²SCAN", "starting_structure": "a calculated one from the Alexandria database"}, "ground_state": {"method": "r²SCAN", "program": "our DFT code", "energy_above_hull_meV_per_atom": 0, "magnetic_order_without_4f_moments": "none"}, "notes_on_the_results": {"notes": ["Two bands meet at the conduction bottom, to within 5 meV.", "The remaining notes are on the crystal's structure and ground state.", "The ground state's band edges weren't searched for again with spin–orbit coupling, so its gap with that may be too wide."]}, "run_times": {"this_property": ["Our DFT code, r²SCAN single point with band energies, 2 runs (16 atoms, 3×3×3 k-mesh): 12 s (bands at 19 k-points) and 16 s (bands at 1 k-point) on 4 vCPUs (Intel Xeon).", "Our DFT code, r²SCAN single point with band energies, 5 runs (16 atoms, 3×3×3 k-mesh): from 6 s (bands at 137 k-points) to 32 s (bands at 320 k-points) on 16 vCPUs, summing to 88 s.", "BoltzTraP2, band interpolation and Boltzmann transport (16 atoms, 7 bands, 562 irreducible k-points): 16 s on 4 vCPUs (AMD EPYC).", "Together these used 26 vCPU-minutes."]}}